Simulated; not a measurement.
{"formula": "Cs2H6TeO6Cl2", "space_group": "P2_1/c", "property": "spin–orbit splittings at the band edges", "method": {"name": "r²SCAN with spin–orbit coupling", "program": "dft", "known_error": "In our tests on 11 semiconductors with no atom heavier than tellurium, r²SCAN's split-off energies were typically 5% under the measured ones (in Carrier and Wei, arXiv:cond-mat/0403409), while its gaps are usually too narrow, and its spin splittings have had only one test against measurement (Sakano et al., arXiv:1205.3005)."}, "notes": ["The bands, and so the gap, were made self-consistent with spin–orbit coupling, with no atom moved.", "The crystal has an inversion, which with time reversal keeps every level twofold, so no band's spins are split.", "Coordinates of k are in the reciprocal axes of the conventional cell.", "The remaining notes are on the crystal's structure and ground state.", "The gap in r²SCAN is typically 20 to 30% too narrow, by our tests."], "values": {"r²SCAN_gap_without_the_coupling_eV": 4.29, "r²SCAN_gap_with_the_coupling_eV": 4.28, "valence_top_at": "near k = (0.13, 0, −0.13)", "conduction_bottom_at": "Γ", "valence_spin_splitting_meV": 0, "valence_spin_splitting_coefficient_α_eV_Å": 0, "conduction_spin_splitting_meV": 0, "conduction_spin_splitting_coefficient_α_eV_Å": 0}, "structure": {"cell": {"a": 6.282, "b": 11.191, "c": 7.923, "beta": 107.83}, "sites": [["Cs", "4e", 0.2417, 0.1301, 0.5577], ["H", "4e", 0.1556, 0.6429, 0.3315], ["H", "4e", 0.2188, 0.6534, 0.6999], ["H", "4e", 0.3821, 0.0795, 0.0744], ["Te", "2a", 0, 0, 0], ["Cl", "4e", 0.3774, 0.6692, 0.1877], ["O", "4e", 0.0168, 0.6406, 0.3654], ["O", "4e", 0.1733, 0.5723, 0.7213], ["O", "4e", 0.2643, 0.0674, 0.9613]], "relaxed_in": "r²SCAN", "starting_structure": "a measured one from the Crystallography Open Database"}, "ground_state": {"method": "r²SCAN", "program": "dft", "energy_above_hull_meV_per_atom": 0, "magnetic_order": "none"}, "notes_on_the_results": {"notes": ["Without the coupling, neither edge is a threefold level that lies clear of the other bands, so no split-off energy is given."]}, "run_times": {"this_property": ["r²SCAN+SOC single point with band energies (34 atoms, 20 k-points, with a search for the band edges over many further k-points): 27 s on 16 vCPUs (AMD EPYC)."]}}